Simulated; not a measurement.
{"series": "Core levels after adsorption of PhSH on hydroxylated crystalline oxides", "what_changes": "the oxide", "about": "These values are gathered from the members' own records, and the series may have further members that aren't given here. A pair of members is compared in the methods that have both. The methods disagree on it if two put it in opposite orders, each by more than any stated margin, and it's otherwise too close to tell if one is within that margin. Signs are counted likewise. A percentage is null where the mean size is within the margin. Agreement between methods doesn't show that they're right.", "quantities": [{"quantity": "S 2p3/2 binding energy from the clean face's vacuum level, in eV", "methods_and_checks": ["Plane-wave PAW DFT in VASP 6.6.1, as the difference of total energies with and without a core hole, corrected on a surface for the hole's periodic images. Each functional takes the same structure, which r²SCAN+rVV10 in our DFT code relaxed, mostly from a learned potential's proposal. Each element's binding energies are tied to one measured line, so the functionals' agreement on their size shows little, and it's their changes between members that test them. The runs have a frozen core, and on our test molecules r²SCAN's 2p shifts of Al, Si, P and S were on average 6 to 7% larger than all-electron PySCF's, by up to 0.6 eV, and some metals' were off by as large a share or more. A small shift whose initial- and final-state parts nearly cancel can be off by a larger one. A member with unlike atoms of an element gives the sort that its note names. Unless the quantity names an element, that atom can be of another element from one member to the next, as the one that binds comes first. Outside metals each face has its own zero, its vacuum level, so a change of binding energy between faces includes that of their potentials, and spectra wouldn't show it as it stands. Members can differ in their site and coverage, and their own records have the known errors."], "members": [{"member": "hydroxylated α-Al₂O₃(0001), with 15.3 bridging OH per nm²", "note": "2p3/2 of S in PhSH (which has no bond to the surface), bonded to H and C; its sort is unchecked against measurements", "r²SCAN": 167.9, "HSE06": 167.94, "PBEsol": 167.89}, {"member": "α-cristobalite SiO₂(101) with 4.9 single silanols per nm²", "note": "2p3/2 of S in PhSH (which has no bond to the surface), bonded to H and C; its sort is unchecked against measurements", "r²SCAN": 169.23, "HSE06": 169.26, "PBEsol": 169.23}, {"member": "hydroxylated monoclinic ZrO₂(-111), with 4.5 bridging OH per nm²", "note": "2p3/2 of S in PhSH, bonded to H and C, and to Zr of the surface; its sort is unchecked against measurements", "r²SCAN": 168.83, "HSE06": 168.9, "PBEsol": 168.79}, {"member": "hydroxylated monoclinic HfO₂(-111), with 2.3 terminal OH and 2.3 bridging OH per nm²", "note": "2p3/2 of S in PhSH, bonded to H and C, and to Hf of the surface; its sort is unchecked against measurements", "r²SCAN": 168.32, "HSE06": 168.39, "PBEsol": 168.3}], "agreement": {"margin": 0.1, "all methods": {"on_each_member's_sign": {"agree": 4, "disagree": 0}, "on_each_pair's_order": {"agree": 6, "disagree": 0}}, "HSE06 against r²SCAN": {"on_each_member's_sign": {"agree": 4, "disagree": 0}, "on_each_pair's_order": {"agree": 6, "disagree": 0}, "mean_difference": 0.0525, "mean_absolute_difference_as_percent_of_the_mean_size": 0.0, "mean_absolute_difference_in_changes_between_members_as_percent_of_their_mean_size": 3.3}, "PBEsol against r²SCAN": {"on_each_member's_sign": {"agree": 4, "disagree": 0}, "on_each_pair's_order": {"agree": 6, "disagree": 0}, "mean_difference": -0.0175, "mean_absolute_difference_as_percent_of_the_mean_size": 0.0, "mean_absolute_difference_in_changes_between_members_as_percent_of_their_mean_size": 2.9}}}, {"quantity": "shift from free PhSH's S bonded to H and C, in eV", "methods_and_checks": ["Plane-wave PAW DFT in VASP 6.6.1, as the difference of total energies with and without a core hole, corrected on a surface for the hole's periodic images. Each functional takes the same structure, which r²SCAN+rVV10 in our DFT code relaxed, mostly from a learned potential's proposal. Each element's binding energies are tied to one measured line, so the functionals' agreement on their size shows little, and it's their changes between members that test them. The runs have a frozen core, and on our test molecules r²SCAN's 2p shifts of Al, Si, P and S were on average 6 to 7% larger than all-electron PySCF's, by up to 0.6 eV, and some metals' were off by as large a share or more. A small shift whose initial- and final-state parts nearly cancel can be off by a larger one. A member with unlike atoms of an element gives the sort that its note names. Unless the quantity names an element, that atom can be of another element from one member to the next, as the one that binds comes first. Outside metals each face has its own zero, its vacuum level, so a change of binding energy between faces includes that of their potentials, and spectra wouldn't show it as it stands. Members can differ in their site and coverage, and their own records have the known errors."], "members": [{"member": "hydroxylated α-Al₂O₃(0001), with 15.3 bridging OH per nm²", "note": "2p3/2 of S in PhSH (which has no bond to the surface), bonded to H and C; counted from free PhSH's S bonded to H and C; its sort is unchecked against measurements", "r²SCAN": -1.5, "HSE06": -1.48, "PBEsol": -1.54}, {"member": "α-cristobalite SiO₂(101) with 4.9 single silanols per nm²", "note": "2p3/2 of S in PhSH (which has no bond to the surface), bonded to H and C; counted from free PhSH's S bonded to H and C; its sort is unchecked against measurements", "r²SCAN": -0.17, "HSE06": -0.17, "PBEsol": -0.21}, {"member": "hydroxylated monoclinic ZrO₂(-111), with 4.5 bridging OH per nm²", "note": "2p3/2 of S in PhSH, bonded to H and C, and to Zr of the surface; counted from free PhSH's S bonded to H and C; its sort is unchecked against measurements", "r²SCAN": -0.57, "HSE06": -0.52, "PBEsol": -0.64}, {"member": "hydroxylated monoclinic HfO₂(-111), with 2.3 terminal OH and 2.3 bridging OH per nm²", "note": "2p3/2 of S in PhSH, bonded to H and C, and to Hf of the surface; counted from free PhSH's S bonded to H and C; its sort is unchecked against measurements", "r²SCAN": -1.08, "HSE06": -1.03, "PBEsol": -1.13}], "agreement": {"margin": 0.1, "all methods": {"on_each_member's_sign": {"agree": 4, "disagree": 0}, "on_each_pair's_order": {"agree": 6, "disagree": 0}}, "HSE06 against r²SCAN": {"on_each_member's_sign": {"agree": 4, "disagree": 0}, "on_each_pair's_order": {"agree": 6, "disagree": 0}, "mean_difference": 0.03, "mean_absolute_difference_as_percent_of_the_mean_size": 3.6, "mean_absolute_difference_in_changes_between_members_as_percent_of_their_mean_size": 4.0}, "PBEsol against r²SCAN": {"on_each_member's_sign": {"agree": 4, "disagree": 0}, "on_each_pair's_order": {"agree": 6, "disagree": 0}, "mean_difference": -0.05, "mean_absolute_difference_as_percent_of_the_mean_size": 6.0, "mean_absolute_difference_in_changes_between_members_as_percent_of_their_mean_size": 2.2}}}, {"quantity": "C 1s binding energy from the clean face's vacuum level, in eV", "methods_and_checks": ["Plane-wave PAW DFT in VASP 6.6.1, as the difference of total energies with and without a core hole, corrected on a surface for the hole's periodic images. Each functional takes the same structure, which r²SCAN+rVV10 in our DFT code relaxed, mostly from a learned potential's proposal. Each element's binding energies are tied to one measured line, so the functionals' agreement on their size shows little, and it's their changes between members that test them. The runs have a frozen core, and on our test molecules r²SCAN's 2p shifts of Al, Si, P and S were on average 6 to 7% larger than all-electron PySCF's, by up to 0.6 eV, and some metals' were off by as large a share or more. A small shift whose initial- and final-state parts nearly cancel can be off by a larger one. A member with unlike atoms of an element gives the sort that its note names. Unless the quantity names an element, that atom can be of another element from one member to the next, as the one that binds comes first. Outside metals each face has its own zero, its vacuum level, so a change of binding energy between faces includes that of their potentials, and spectra wouldn't show it as it stands. Members can differ in their site and coverage, and their own records have the known errors."], "members": [{"member": "hydroxylated α-Al₂O₃(0001), with 15.3 bridging OH per nm²", "note": "1s of C in PhSH (which has no bond to the surface), bonded to 2 C and S; its sort is unchecked against measurements", "r²SCAN": 290.05, "HSE06": 290.11, "PBEsol": 290.11}, {"member": "α-cristobalite SiO₂(101) with 4.9 single silanols per nm²", "note": "1s of C in PhSH (which has no bond to the surface), bonded to 2 C and S; its sort is unchecked against measurements", "r²SCAN": 291.15, "HSE06": 291.21, "PBEsol": 291.22}, {"member": "hydroxylated monoclinic ZrO₂(-111), with 4.5 bridging OH per nm²", "note": "1s of C in PhSH, bonded to 2 C and S; its sort is unchecked against measurements", "r²SCAN": 290.51, "HSE06": 290.6, "PBEsol": 290.55}, {"member": "hydroxylated monoclinic HfO₂(-111), with 2.3 terminal OH and 2.3 bridging OH per nm²", "note": "1s of C in PhSH, bonded to 2 C and S; its sort is unchecked against measurements", "r²SCAN": 290.39, "HSE06": 290.46, "PBEsol": 290.42}], "agreement": {"margin": 0.1, "all methods": {"on_each_member's_sign": {"agree": 4, "disagree": 0}, "on_each_pair's_order": {"agree": 6, "disagree": 0}}, "HSE06 against r²SCAN": {"on_each_member's_sign": {"agree": 4, "disagree": 0}, "on_each_pair's_order": {"agree": 6, "disagree": 0}, "mean_difference": 0.07, "mean_absolute_difference_as_percent_of_the_mean_size": 0.0, "mean_absolute_difference_in_changes_between_members_as_percent_of_their_mean_size": 2.9}, "PBEsol against r²SCAN": {"on_each_member's_sign": {"agree": 4, "disagree": 0}, "on_each_pair's_order": {"agree": 6, "disagree": 0}, "mean_difference": 0.05, "mean_absolute_difference_as_percent_of_the_mean_size": 0.0, "mean_absolute_difference_in_changes_between_members_as_percent_of_their_mean_size": 4.1}}}, {"quantity": "shift from free PhSH's C bonded to 2 C and S, in eV", "methods_and_checks": ["Plane-wave PAW DFT in VASP 6.6.1, as the difference of total energies with and without a core hole, corrected on a surface for the hole's periodic images. Each functional takes the same structure, which r²SCAN+rVV10 in our DFT code relaxed, mostly from a learned potential's proposal. Each element's binding energies are tied to one measured line, so the functionals' agreement on their size shows little, and it's their changes between members that test them. The runs have a frozen core, and on our test molecules r²SCAN's 2p shifts of Al, Si, P and S were on average 6 to 7% larger than all-electron PySCF's, by up to 0.6 eV, and some metals' were off by as large a share or more. A small shift whose initial- and final-state parts nearly cancel can be off by a larger one. A member with unlike atoms of an element gives the sort that its note names. Unless the quantity names an element, that atom can be of another element from one member to the next, as the one that binds comes first. Outside metals each face has its own zero, its vacuum level, so a change of binding energy between faces includes that of their potentials, and spectra wouldn't show it as it stands. Members can differ in their site and coverage, and their own records have the known errors."], "members": [{"member": "hydroxylated α-Al₂O₃(0001), with 15.3 bridging OH per nm²", "note": "1s of C in PhSH (which has no bond to the surface), bonded to 2 C and S; counted from free PhSH's C bonded to 2 C and S; its sort is unchecked against measurements", "r²SCAN": -1.1, "HSE06": -1.1, "PBEsol": -1.14}, {"member": "α-cristobalite SiO₂(101) with 4.9 single silanols per nm²", "note": "1s of C in PhSH (which has no bond to the surface), bonded to 2 C and S; counted from free PhSH's C bonded to 2 C and S; its sort is unchecked against measurements", "r²SCAN": 0.01, "HSE06": 0.0, "PBEsol": -0.03}, {"member": "hydroxylated monoclinic ZrO₂(-111), with 4.5 bridging OH per nm²", "note": "1s of C in PhSH, bonded to 2 C and S; counted from free PhSH's C bonded to 2 C and S; its sort is unchecked against measurements", "r²SCAN": -0.64, "HSE06": -0.6, "PBEsol": -0.7}, {"member": "hydroxylated monoclinic HfO₂(-111), with 2.3 terminal OH and 2.3 bridging OH per nm²", "note": "1s of C in PhSH, bonded to 2 C and S; counted from free PhSH's C bonded to 2 C and S; its sort is unchecked against measurements", "r²SCAN": -0.76, "HSE06": -0.74, "PBEsol": -0.82}], "agreement": {"margin": 0.1, "all methods": {"on_each_member's_sign": {"agree": 3, "disagree": 0, "too_close_to_tell": 1}, "on_each_pair's_order": {"agree": 6, "disagree": 0}}, "HSE06 against r²SCAN": {"on_each_member's_sign": {"agree": 3, "disagree": 0, "too_close_to_tell": 1}, "on_each_pair's_order": {"agree": 6, "disagree": 0}, "mean_difference": 0.0125, "mean_absolute_difference_as_percent_of_the_mean_size": 2.8, "mean_absolute_difference_in_changes_between_members_as_percent_of_their_mean_size": 4.9}, "PBEsol against r²SCAN": {"on_each_member's_sign": {"agree": 3, "disagree": 0, "too_close_to_tell": 1}, "on_each_pair's_order": {"agree": 6, "disagree": 0}, "mean_difference": -0.05, "mean_absolute_difference_as_percent_of_the_mean_size": 8.0, "mean_absolute_difference_in_changes_between_members_as_percent_of_their_mean_size": 2.3}}}, {"quantity": "shift from free PhSH's C bonded to H and 2 C, in eV", "methods_and_checks": ["Plane-wave PAW DFT in VASP 6.6.1, as the difference of total energies with and without a core hole, corrected on a surface for the hole's periodic images. Each functional takes the same structure, which r²SCAN+rVV10 in our DFT code relaxed, mostly from a learned potential's proposal. Each element's binding energies are tied to one measured line, so the functionals' agreement on their size shows little, and it's their changes between members that test them. The runs have a frozen core, and on our test molecules r²SCAN's 2p shifts of Al, Si, P and S were on average 6 to 7% larger than all-electron PySCF's, by up to 0.6 eV, and some metals' were off by as large a share or more. A small shift whose initial- and final-state parts nearly cancel can be off by a larger one. A member with unlike atoms of an element gives the sort that its note names. Unless the quantity names an element, that atom can be of another element from one member to the next, as the one that binds comes first. Outside metals each face has its own zero, its vacuum level, so a change of binding energy between faces includes that of their potentials, and spectra wouldn't show it as it stands. Members can differ in their site and coverage, and their own records have the known errors."], "members": [{"member": "hydroxylated α-Al₂O₃(0001), with 15.3 bridging OH per nm²", "note": "1s of C in PhSH (which has no bond to the surface), bonded to H and 2 C; counted from free PhSH's C bonded to H and 2 C (the mean of 5 such atoms, at 290.27 eV in r²SCAN, which lie from 290.09 to 290.37); its sort is unchecked against measurements", "r²SCAN": -0.87, "HSE06": -0.87, "PBEsol": -0.91}, {"member": "α-cristobalite SiO₂(101) with 4.9 single silanols per nm²", "note": "1s of C in PhSH (which has no bond to the surface), bonded to H and 2 C; counted from free PhSH's C bonded to H and 2 C (the mean of 5 such atoms, at 290.27 eV in r²SCAN, which lie from 290.09 to 290.37); its sort is unchecked against measurements", "r²SCAN": -0.1, "HSE06": -0.1, "PBEsol": -0.13}, {"member": "hydroxylated monoclinic ZrO₂(-111), with 4.5 bridging OH per nm²", "note": "1s of C in PhSH, bonded to H and 2 C; counted from free PhSH's C bonded to H and 2 C (the mean of 5 such atoms, at 290.27 eV in r²SCAN, which lie from 290.09 to 290.37); its sort is unchecked against measurements", "r²SCAN": -0.6, "HSE06": -0.58, "PBEsol": -0.65}, {"member": "hydroxylated monoclinic HfO₂(-111), with 2.3 terminal OH and 2.3 bridging OH per nm²", "note": "1s of C in PhSH, bonded to H and 2 C; counted from free PhSH's C bonded to H and 2 C (the one at 290.36 eV in r²SCAN, 1.39 and 1.39 Å from its heavy neighbours); its sort is unchecked against measurements. Of its like atoms that share a line, only the one with the hole gives the shift. They differ in the gas, so a step to another member can include a change of atom.", "r²SCAN": -0.62, "HSE06": -0.61, "PBEsol": -0.68}], "agreement": {"margin": 0.1, "all methods": {"on_each_member's_sign": {"agree": 3, "disagree": 0, "too_close_to_tell": 1}, "on_each_pair's_order": {"agree": 5, "disagree": 0, "too_close_to_tell": 1}}, "HSE06 against r²SCAN": {"on_each_member's_sign": {"agree": 3, "disagree": 0, "too_close_to_tell": 1}, "on_each_pair's_order": {"agree": 5, "disagree": 0, "too_close_to_tell": 1}, "mean_difference": 0.0075, "mean_absolute_difference_as_percent_of_the_mean_size": 1.4, "mean_absolute_difference_in_changes_between_members_as_percent_of_their_mean_size": 3.0}, "PBEsol against r²SCAN": {"on_each_member's_sign": {"agree": 3, "disagree": 0, "too_close_to_tell": 1}, "on_each_pair's_order": {"agree": 5, "disagree": 0, "too_close_to_tell": 1}, "mean_difference": -0.045, "mean_absolute_difference_as_percent_of_the_mean_size": 8.2, "mean_absolute_difference_in_changes_between_members_as_percent_of_their_mean_size": 4.3}}}, {"quantity": "shift from the substrate's own line, of a surface atom that the species has changed, in eV", "methods_and_checks": ["Plane-wave PAW DFT in VASP 6.6.1, as the difference of total energies with and without a core hole, corrected on a surface for the hole's periodic images. Each functional takes the same structure, which r²SCAN+rVV10 in our DFT code relaxed, mostly from a learned potential's proposal. Each element's binding energies are tied to one measured line, so the functionals' agreement on their size shows little, and it's their changes between members that test them. The runs have a frozen core, and on our test molecules r²SCAN's 2p shifts of Al, Si, P and S were on average 6 to 7% larger than all-electron PySCF's, by up to 0.6 eV, and some metals' were off by as large a share or more. A small shift whose initial- and final-state parts nearly cancel can be off by a larger one. A member with unlike atoms of an element gives the sort that its note names. Unless the quantity names an element, that atom can be of another element from one member to the next, as the one that binds comes first. Outside metals each face has its own zero, its vacuum level, so a change of binding energy between faces includes that of their potentials, and spectra wouldn't show it as it stands. Members can differ in their site and coverage, and their own records have the known errors."], "members": [{"member": "hydroxylated monoclinic ZrO₂(-111), with 4.5 bridging OH per nm²", "note": "3d5/2 of surface Zr bonded to 6 O, and to S of the species; its sort is unchecked against measurements", "r²SCAN": -0.31, "HSE06": -0.32, "PBEsol": -0.29}, {"member": "hydroxylated monoclinic HfO₂(-111), with 2.3 terminal OH and 2.3 bridging OH per nm²", "note": "4f7/2 of surface Hf bonded to 6 O, and to S of the species; its sort is unchecked against measurements", "r²SCAN": 0.04, "HSE06": 0.05, "PBEsol": 0.04}], "agreement": {"margin": 0.1, "all methods": {"on_each_member's_sign": {"agree": 1, "disagree": 0, "too_close_to_tell": 1}, "on_each_pair's_order": {"agree": 1, "disagree": 0}}, "HSE06 against r²SCAN": {"on_each_member's_sign": {"agree": 1, "disagree": 0, "too_close_to_tell": 1}, "on_each_pair's_order": {"agree": 1, "disagree": 0}, "mean_difference": 0.0, "mean_absolute_difference_as_percent_of_the_mean_size": 5.7, "mean_absolute_difference_in_changes_between_members_as_percent_of_their_mean_size": 5.7}, "PBEsol against r²SCAN": {"on_each_member's_sign": {"agree": 1, "disagree": 0, "too_close_to_tell": 1}, "on_each_pair's_order": {"agree": 1, "disagree": 0}, "mean_difference": 0.01, "mean_absolute_difference_as_percent_of_the_mean_size": 5.7, "mean_absolute_difference_in_changes_between_members_as_percent_of_their_mean_size": 5.7}}}]}